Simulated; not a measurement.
{"material": "amorphous Al₀.₈Er₀.₂O₁.₅ on Si", "family": "amorphous insulators on silicon, germanium and other cubic channels", "design": {"channel": "Si", "host": "Al", "guest": "Er", "share": 0.2, "nitrogen": 0}, "what": "one cell of amorphous Al₀.₈Er₀.₂O₁.₅", "formula": "Al37Er9O69", "method": "Quenched from the melt with the learned potential PET-MAD, which also gave the vibrations, and relaxed with its cell in r²SCAN (our DFT code). The gap with vibrations is from one snapshot, so its difference from the gap at rest is noisy. A gap is at Γ. It passes over one filled level for every 20 anions, and up to as many empty ones that are spread over fewer than ten atoms. Our DFT code is version 0.2.0, and VASP is version 6.6.1, in our patched build r10. PET-MAD gives forces in two ways, as the gradient of its energy and by a quicker direct prediction, which needn't agree with it. This cell was quenched with the gradient, and the glasses in the method's own check against measurements with the direct forces. The optical permittivity is from r²SCAN in VASP.", "check_against_measurements": {"summary": "This method failed its check, against internal photoemission from one group on 12 channels and photoemission from seven groups on silicon. Between channels, a change in the insulator's conduction edge over the channel's valence edge was 0.68 eV off (root mean square), where 0.5 was allowed and predicting no change gives 0.70. A change of insulator was 0.69 eV off for electrons, against 0.64, and 0.87 for holes, against 0.92. Without silica, both were about twice as far off as predicting no change. Against internal photoemission, the conduction edges of insulators other than silica lay 0.5 eV too low on silicon, on average, and 0.5 eV too high on germanium. Barriers for holes were 0.7 eV too high on average, and Al₂O₃'s and HfO₂'s on silicon 0.9 to 2.3 eV too high. Nine of the alloy channels weren't compared, SiGe among them. The channel's gap, which the barrier for electrons subtracts, is unchecked, as are the density, the permittivity and the bonds.", "properties": {}}, "known_limit": "Where our DFT code holds a lanthanide's 4f shell in the core, it uses pslibrary's PAW files with an added f projector. That projector was set by agreement with VASP, so a repeat in VASP isn't wholly independent.", "caveats": ["The learned potential treated Er as Y. DFT has Er with its 4f shell in the core, so the edges leave out any 4f levels.", "By our own rule, a cell is partly crystallised if its cations' strongest Bragg peak is over half a perfect crystal's. Glassy ones have 0.15 to 0.4 of it, and some lie between.", "The hybrid's gaps of these glasses can miss those of real films by about 2 eV either way. Silica's is 9.9 eV against a measured 8.9 (Afanas'ev and Stesmans, 2000)."], "quench_ps": 13.8, "partly_crystallised": false, "density_g_cm3": 4.466, "optical_permittivity_zz": 2.953, "gap_ev": {"r2scan": 4.274, "hse06": 5.316, "dielectric_dependent_pbe0": 6.929, "dielectric_dependent_pbe0_with_vibrations": 6.828}, "cations": {"Al": {"anions_around": 4.486, "median_bond_angstrom": 1.804}, "Er": {"anions_around": 7.222, "median_bond_angstrom": 2.298}}, "largest_force_left_ev_angstrom": 0.045, "structure_from_learned_potential": {"lattice_angstrom": [[11.1, 0.0, 0.0], [0.0, 11.1, 0.0], [0.0, 0.0, 11.1]], "sites_fractional": [["Er", 0.7092, 0.6044, 0.326], ["Al", 0.5001, 0.9914, 0.8334], ["Al", 0.7496, 0.3197, 0.6263], ["Al", 0.8269, 0.3677, 0.3645], ["Al", 0.3667, 0.5815, 0.5081], ["O", 0.1925, 0.4505, 0.0381], ["O", 0.0239, 0.1441, 0.8675], ["O", 0.2963, 0.9974, 0.3915], ["Al", 0.6278, 0.842, 0.4486], ["Er", 0.2108, 0.1898, 0.8146], ["O", 0.3426, 0.2736, 0.9813], ["O", 0.1739, 0.8913, 0.7937], ["Al", 0.1996, 0.7571, 0.1839], ["O", 0.1848, 0.6079, 0.2381], ["O", 0.828, 0.109, 0.9627], ["O", 0.0533, 0.9531, 0.0234], ["O", 0.8654, 0.8879, 0.4599], ["O", 0.1148, 0.3071, 0.1793], ["O", 0.6702, 0.4022, 0.3495], ["Al", 0.7768, 0.8452, 0.1831], ["O", 0.8489, 0.3004, 0.5057], ["Al", 0.6169, 0.1081, 0.4778], ["Al", 0.8454, 0.6084, 0.0949], ["Al", 0.6773, 0.0603, 0.9885], ["O", 0.8726, 0.0806, 0.6172], ["O", 0.489, 0.8811, 0.3908], ["Er", 0.8073, 0.4918, 0.8328], ["O", 0.2558, 0.5341, 0.6448], ["O", 0.3744, 0.5024, 0.8631], ["Al", 0.2001, 0.9205, 0.956], ["O", 0.3285, 0.7414, 0.5399], ["Al", 0.0267, 0.9564, 0.181], ["Al", 0.1035, 0.4695, 0.6806], ["O", 0.8848, 0.8887, 0.8582], ["O", 0.1975, 0.2161, 0.4021], ["O", 0.9867, 0.8316, 0.6541], ["O", 0.6548, 0.692, 0.4977], ["Al", 0.9747, 0.2163, 0.5981], ["O", 0.4244, 0.0834, 0.7313], ["Al", 0.4545, 0.3749, 0.9273], ["O", 0.5451, 0.3989, 0.0517], ["Al", 0.7963, 0.1335, 0.2284], ["O", 0.6895, 0.1888, 0.1265], ["Al", 0.0581, 0.2178, 0.2964], ["Al", 0.27, 0.3332, 0.1273], ["O", 0.3565, 0.4343, 0.2082], ["O", 0.8698, 0.7146, 0.2167], ["O", 0.7432, 0.104, 0.3774], ["O", 0.2492, 0.805, 0.0444], ["Al", 0.693, 0.3366, 0.0593], ["Al", 0.3913, 0.0833, 0.2973], ["O", 0.4629, 0.632, 0.1273], ["O", 0.6778, 0.8203, 0.3007], ["O", 0.6605, 0.9765, 0.8318], ["O", 0.6247, 0.5805, 0.9022], ["O", 0.5214, 0.0936, 0.9624], ["Al", 0.098, 0.9531, 0.6615], ["Er", 0.3303, 0.7252, 0.7505], ["O", 0.7371, 0.3178, 0.9105], ["O", 0.8755, 0.2894, 0.7277], ["O", 0.4308, 0.0025, 0.1662], ["O", 0.0871, 0.3463, 0.5787], ["O", 0.618, 0.2211, 0.5974], ["O", 0.5012, 0.3407, 0.7803], ["O", 0.3519, 0.2042, 0.1951], ["Er", 0.6797, 0.7734, 0.9092], ["O", 0.1644, 0.3868, 0.8049], ["O", 0.278, 0.0552, 0.9571], ["Al", 0.3401, 0.8439, 0.4177], ["Al", 0.2192, 0.5034, 0.8984], ["Al", 0.3869, 0.4458, 0.7081], ["O", 0.1154, 0.1121, 0.6498], ["O", 0.7101, 0.4702, 0.6535], ["O", 0.979, 0.5522, 0.7292], ["O", 0.8836, 0.5126, 0.346], ["O", 0.8966, 0.257, 0.2621], ["O", 0.4937, 0.1597, 0.3939], ["Al", 0.0098, 0.6189, 0.2881], ["Al", 0.3903, 0.1182, 0.0542], ["Al", 0.1507, 0.0558, 0.4182], ["Al", 0.4794, 0.219, 0.6829], ["O", 0.7392, 0.4839, 0.1148], ["O", 0.9502, 0.3711, 0.9641], ["O", 0.718, 0.7205, 0.7225], ["Er", 0.0048, 0.724, 0.8223], ["O", 0.863, 0.6534, 0.9442], ["O", 0.3371, 0.291, 0.6428], ["O", 0.8688, 0.987, 0.2015], ["O", 0.6825, 0.9204, 0.0711], ["O", 0.6442, 0.9668, 0.5467], ["O", 0.0328, 0.6723, 0.4348], ["O", 0.9842, 0.5438, 0.1397], ["Al", 0.6387, 0.6115, 0.6349], ["Al", 0.5904, 0.5623, 0.0559], ["Al", 0.0444, 0.4137, 0.0804], ["Al", 0.9478, 0.016, 0.9234], ["O", 0.3295, 0.7704, 0.2753], ["O", 0.1192, 0.921, 0.5031], ["O", 0.1018, 0.0685, 0.2567], ["O", 0.681, 0.6976, 0.1047], ["O", 0.3311, 0.426, 0.4594], ["O", 0.4777, 0.5669, 0.6373], ["O", 0.4558, 0.5839, 0.3693], ["Al", 0.8675, 0.0443, 0.4624], ["Al", 0.3518, 0.5894, 0.2407], ["O", 0.4612, 0.8375, 0.8423], ["O", 0.1814, 0.6481, 0.8545], ["Al", 0.8885, 0.2453, 0.8865], ["Er", 0.7893, 0.9118, 0.6808], ["Al", 0.0001, 0.8084, 0.4912], ["Al", 0.2331, 0.3173, 0.5173], ["Er", 0.4753, 0.3609, 0.3359], ["Er", 0.505, 0.8246, 0.1863], ["O", 0.9989, 0.1341, 0.4389], ["O", 0.0732, 0.8239, 0.2415]]}, "structure_after_r2scan": {"lattice_angstrom": [[10.853, -0.071, -0.196], [-0.071, 10.81, 0.006], [-0.196, 0.006, 11.436]], "sites_fractional": [["Er", 0.6828, 0.5997, 0.3199], ["Al", 0.4865, 0.9957, 0.8351], ["Al", 0.7449, 0.3126, 0.6249], ["Al", 0.8207, 0.3655, 0.3731], ["Al", 0.3667, 0.5998, 0.5023], ["O", 0.2036, 0.4536, 0.0407], ["O", 0.0327, 0.1411, 0.8758], ["O", 0.2934, 0.0033, 0.3892], ["Al", 0.6749, 0.8537, 0.4375], ["Er", 0.2153, 0.1826, 0.8218], ["O", 0.3398, 0.2699, 0.9806], ["O", 0.1565, 0.8913, 0.7978], ["Al", 0.2243, 0.754, 0.202], ["O", 0.2251, 0.6007, 0.2353], ["O", 0.8319, 0.1062, 0.958], ["O", 0.0613, 0.9413, 0.0314], ["O", 0.8563, 0.8789, 0.4401], ["O", 0.1083, 0.3141, 0.1813], ["O", 0.661, 0.3999, 0.364], ["Al", 0.7544, 0.8404, 0.1747], ["O", 0.8424, 0.2875, 0.51], ["Al", 0.5958, 0.0872, 0.4596], ["Al", 0.8441, 0.6109, 0.0954], ["Al", 0.677, 0.0644, 0.9859], ["O", 0.9139, 0.0525, 0.6325], ["O", 0.5224, 0.9315, 0.4418], ["Er", 0.8027, 0.4914, 0.8329], ["O", 0.2544, 0.5523, 0.6574], ["O", 0.3832, 0.5041, 0.8621], ["Al", 0.2056, 0.9047, 0.9613], ["O", 0.342, 0.7588, 0.5371], ["Al", 0.0218, 0.9402, 0.1841], ["Al", 0.1046, 0.4731, 0.6873], ["O", 0.883, 0.8838, 0.8656], ["O", 0.1876, 0.2248, 0.4001], ["O", 0.9723, 0.8197, 0.6542], ["O", 0.6736, 0.6968, 0.4908], ["Al", 0.9831, 0.2152, 0.6003], ["O", 0.4089, 0.0845, 0.7269], ["Al", 0.4547, 0.3656, 0.919], ["O", 0.5471, 0.3906, 0.0403], ["Al", 0.7923, 0.1254, 0.2299], ["O", 0.6954, 0.1813, 0.1173], ["Al", 0.0529, 0.2197, 0.294], ["Al", 0.2697, 0.3263, 0.1313], ["O", 0.3806, 0.3935, 0.2309], ["O", 0.8526, 0.715, 0.2224], ["O", 0.7313, 0.0942, 0.3665], ["O", 0.2795, 0.8121, 0.0669], ["Al", 0.6969, 0.3315, 0.0557], ["Al", 0.3777, 0.0878, 0.2826], ["O", 0.4812, 0.6119, 0.1427], ["O", 0.6462, 0.8186, 0.2849], ["O", 0.6511, 0.976, 0.8273], ["O", 0.6287, 0.5746, 0.9015], ["O", 0.5204, 0.1034, 0.955], ["Al", 0.0668, 0.9714, 0.6622], ["Er", 0.3063, 0.747, 0.7387], ["O", 0.7396, 0.3169, 0.9106], ["O", 0.8726, 0.2766, 0.7279], ["O", 0.4537, 0.0145, 0.1671], ["O", 0.0809, 0.3576, 0.5792], ["O", 0.6052, 0.2172, 0.5826], ["O", 0.4897, 0.3318, 0.7747], ["O", 0.3022, 0.1716, 0.1711], ["Er", 0.681, 0.7706, 0.905], ["O", 0.1764, 0.3856, 0.8034], ["O", 0.2918, 0.0378, 0.945], ["Al", 0.3743, 0.8658, 0.4244], ["Al", 0.2283, 0.5066, 0.9021], ["Al", 0.3906, 0.457, 0.7065], ["O", 0.1287, 0.1287, 0.6559], ["O", 0.7111, 0.4667, 0.6536], ["O", 0.9767, 0.5492, 0.7367], ["O", 0.8707, 0.5164, 0.3486], ["O", 0.8891, 0.257, 0.2698], ["O", 0.4819, 0.1685, 0.377], ["Al", 0.9867, 0.6337, 0.2939], ["Al", 0.3903, 0.1158, 0.0498], ["Al", 0.1431, 0.0552, 0.4226], ["Al", 0.4705, 0.2171, 0.668], ["O", 0.7405, 0.4801, 0.1181], ["O", 0.9573, 0.3787, 0.9629], ["O", 0.7154, 0.7184, 0.7235], ["Er", 0.0015, 0.7231, 0.8222], ["O", 0.8674, 0.6496, 0.9467], ["O", 0.3559, 0.3131, 0.5992], ["O", 0.8604, 0.9765, 0.1901], ["O", 0.667, 0.9183, 0.0571], ["O", 0.7005, 0.9901, 0.5465], ["O", 0.0392, 0.6745, 0.434], ["O", 0.989, 0.5549, 0.1497], ["Al", 0.6462, 0.6131, 0.6217], ["Al", 0.5953, 0.5531, 0.0504], ["Al", 0.0493, 0.4265, 0.0832], ["Al", 0.9549, 0.0111, 0.9322], ["O", 0.3613, 0.7973, 0.2856], ["O", 0.1088, 0.9264, 0.516], ["O", 0.0847, 0.0604, 0.2664], ["O", 0.6828, 0.7005, 0.0869], ["O", 0.2912, 0.4662, 0.4456], ["O", 0.4836, 0.5635, 0.6215], ["O", 0.4728, 0.5796, 0.3777], ["Al", 0.8506, 0.0417, 0.4768], ["Al", 0.3754, 0.5556, 0.2461], ["O", 0.4464, 0.8358, 0.8468], ["O", 0.185, 0.658, 0.8659], ["Al", 0.8939, 0.2454, 0.8867], ["Er", 0.7834, 0.9109, 0.6992], ["Al", 0.9927, 0.8044, 0.4986], ["Al", 0.2189, 0.3387, 0.5051], ["Er", 0.4718, 0.3643, 0.3984], ["Er", 0.4849, 0.8237, 0.1404], ["O", 0.9905, 0.1309, 0.4473], ["O", 0.0769, 0.8005, 0.2338]]}, "run_times": ["r²SCAN and HSE06 on the channel's crystal in our DFT code (8 atoms): 26 s on 16 vCPUs (Intel Xeon).", "melt and quench of the insulator on the channel with PET-MAD, 10 runs (229 atoms): 986 to 1,434 s each on 16 vCPUs (AMD EPYC).", "r²SCAN relaxation of the stack in our DFT code, 10 runs (229 atoms): 98 to 187 s each on 16 vCPUs (AMD EPYC, Intel Xeon).", "melt, quench and vibrations of the glass with PET-MAD, on its energy's gradient, 6 runs (115 atoms): 2,101 to 4,535 s each on 4 vCPUs (AMD EPYC, Intel Xeon).", "r²SCAN relaxation of the glass in our DFT code, 6 runs (115 atoms): 203 to 601 s each on 16 vCPUs (AMD EPYC, Intel Xeon).", "levels of the glass in our DFT code, once with HSE06 and twice with dielectric-dependent PBE0, 6 runs (115 atoms): 159 to 315 s each on 16 vCPUs (AMD EPYC, Intel Xeon)."]}